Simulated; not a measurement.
{"fragment": "N2H4", "formula": "H4N2", "covered_by": "CH2CHCH2*, 3 in the cell, or 2.8 a nm²", "face": "Rh(211)", "about": "Part of a network of reactions for the thermal atomic layer deposition of Rh on itself. The slab was cut from the crystal at rev-vdW-DF2's lattice (a = 3.811 Å), and is 8.4 Å thick, with its lowest 50% of atoms held. It has (111) terraces three atoms wide, between (100) steps. In rev-vdW-DF2's tests of this slab with Cl, CO and an adatom, a finer k-mesh than the energies' moved an energy of adsorption by up to 0.02 eV (1.3%), a wider cell (where the site was the same) by 0.006 eV (0.4%), and more held layers by 0.03 eV (1.7%), where the percentages are of those energies' mean size. The clean slab has no moment in rev-vdW-DF2, but r²SCAN+rVV10 has a magnetic state that is 2 meV an atom lower, which isn't used.", "method": "Plane-wave PAW DFT in our DFT code. rev-vdW-DF2 made the structures and vibrations, from starts that learned potentials proposed, and r²SCAN+rVV10, optB88-vdW and RPBE are single points on those structures. optB88-vdW is close kin to rev-vdW-DF2, so their agreement shows little. RPBE has no dispersion, so it binds large fragments too weakly, to the slab and to each other. A star marks what is adsorbed. Energies are electronic, with no zero-point energy unless they say so. PET-MAD ran with D3 dispersion. The slab is Rh72, with its lowest 36 atoms held, in a cell of 1.07 nm² by 25 Å, with a dipole correction. Its k-mesh is 2×2 shifted for structures and 3×3 for energies, which are extrapolated from a Gaussian smearing of 0.2 eV. Each energy had a search for lower electronic states. rev-vdW-DF2's also tested for a magnet, and the other methods have spin only where it found one. In a bond or a structure the slab's atoms are marked (s) and the layer's (l), and z is from the slab's highest atom under the layer alone. Atoms count as bonded within 1.22 times the sum of their covalent radii plus 0.1 Å, and hollows of different stacking aren't told apart. Wavenumbers are with the slab held still, so by the reduced mass the stretch of a bond to one of its atoms is too low, by up to about half where that atom is much the lighter. The layer is held still too, so the stretch of a heavy atom's bond to one of its light atoms can be several times too low. The layer's copies are spectators, and whatever the equation names is added to them. Every structure has that same count, which stay whole on the slab but are arranged anew, and its energy is taken against the layer alone, as its own search arranged it, which needn't be the lowest way. What is added can squeeze the spectators into the rest of a small cell, which can cost more than on a wide face at this coverage. Only a metal atom that is added, bare or in a complex, may bond to spectators, and not if one of its ligands is their like. Any other bond to one counts as another species, and so as another step. Whether such a layer would form, or last at a process's temperature, isn't tested here.", "the_layer_alone_in_rev-vdW-DF2": {"copies_by_their_bonds": {"C to 1 Rh (×3)": 3}}, "known_errors": ["Against 9 binding energies of H, O and small molecules on Ru, Rh and Ir, derived from measurements, the mean absolute error was 0.33 eV (29% of the mean size) in rev-vdW-DF2, 0.49 (43%) in r²SCAN+rVV10, 0.33 (29%) in optB88-vdW and 0.29 (25%) in RPBE. In rev-vdW-DF2, all of them were too strong. RPBE's error is mostly that of NH₃ and two alkanes, which it binds too weakly or not at all. In rev-vdW-DF2, 7 differences between them of over 0.2 eV (0.61 on average) were 25% off, and 100% had the right sign. So rev-vdW-DF2 missed our pass mark (0.2 eV and 25%, with differences under 50% off and 85% right in sign). Trends between faces are barely tested. No measured case had a halogen, a precursor or a large ligand, or was on Mo or a compound.", "That check is of clean faces. Among spectators only two values were checked, water's binding among O on Ru and CO's barrier to burning among O on Rh (with 0.44 of a layer, against the measured 0.5), and the mean absolute error was 0.18 eV (20% of the mean size) in rev-vdW-DF2, 0.33 (37%) in r²SCAN+rVV10, 0.18 (21%) in optB88-vdW and 0.27 (30%) in RPBE. These are too few for a pass.", "A lower arrangement may exist. A fragment that is no step's reactant has seldom had such a start.", "Of 161 random states and tops on covered faces, a search twice as long from another seed found one lower by over 0.1 eV for 29 (18%), by 1.12 eV at most, and only a higher one for 25. It found one for 1 of the 2 that had none.", "In 14 random cases with no spin in the narrower cells, VASP's r²SCAN+rVV10 gave the saddles' heights over their two ends within 0.008 eV of this program's on average (1.0% of their mean size), and 0.04 eV at worst."], "search": "The learned potential PET-MAD relaxed 68 starts, and then 32 changes to the lowest. Another learned potential relaxed the lowest again. DFT relaxed 5 of the proposed structures.", "reaction": "N2H4(g) → N2H4*", "its_energy_eV": {"covered": {"rev-vdW-DF2": -1.3, "r²SCAN+rVV10": -1.52, "optB88-vdW": -1.28, "RPBE": -0.14, "range": "1.38 eV, 130% of their mean size (0.24 eV without RPBE)", "signs": "agree"}, "clean": {"rev-vdW-DF2": -1.78, "r²SCAN+rVV10": -1.97, "optB88-vdW": -1.76, "RPBE": -0.93}}, "rise_from_the_clean_face_eV": {"rev-vdW-DF2": 0.49, "r²SCAN+rVV10": 0.45, "optB88-vdW": 0.47, "RPBE": 0.79, "range": "0.34 eV, 62% of their mean size (0.04 eV without RPBE)", "signs": "agree"}, "in_rev-vdW-DF2": {"bonded": "N to 1 Rh (×2)", "bonded_on_the_clean_face": "N to 1 Rh (×2)", "bonds_to_the_slab_Å": {"N1–Rh(s)": [2.15], "N4–Rh(s)": [2.13]}, "own_bonds_Å": {"N1–H2": 1.04, "N1–H3": 1.03, "N1–N4": 1.47, "N4–H5": 1.03, "N4–H6": 1.03}, "bader_charge_e": 0.26, "bader_charges_e": {"N1": -0.67, "H2": 0.41, "H3": 0.38, "N4": -0.66, "H5": 0.4, "H6": 0.41}, "work_function_eV": {"the_layer_alone": 4.25, "with_it": 3.73}, "wavenumbers_cm-1": "124 156 184 324 423 506 532 849 1019 1054 1106 1334 1502 1525 3137 3282 3334 3396", "to_the_nearest_spectators_Å": ["H6–H(l) 2.18", "H3–H(l) 2.47", "H5–C(l) 2.51"], "structure_Å": "N1 0.00 0.00 1.14; H2 -0.80 -0.65 1.01; H3 -0.11 0.55 2.00; N4 1.22 -0.81 1.18; H5 1.86 -0.43 1.90; H6 0.98 -1.79 1.38; Rh(s) 0.06 1.05 -0.74; Rh(s) 2.12 -0.63 -0.74; H(l) -0.78 -2.47 2.47; H(l) 1.65 2.17 2.63; C(l) 4.33 -0.11 2.12"}, "run_times": ["a search for a fragment's layers with the learned potential PET-MAD (152 atoms): 5,100 s on 16 vCPUs (AMD EPYC).", "anneals by molecular dynamics, and relaxations with a learned potential, and not DFT (96 atoms): 37 s on one shared H100.", "relaxations with a learned potential, and not DFT, 2 runs (96 to 102 atoms): 2 s each on one shared H100.", "rev-vdW-DF2 relaxation of a slab in our DFT code, 9 runs (96 to 102 atoms): 151 to 557 s each on 16 vCPUs (AMD EPYC, Intel Xeon).", "rev-vdW-DF2 single point on a slab in our DFT code, with a search for lower electronic states, 5 runs (96 to 102 atoms): 27 to 1,182 s each on 16 vCPUs (AMD EPYC, Intel Xeon).", "a search for a fragment's poses with the learned potential PET-MAD (78 atoms): 161 s on 16 vCPUs (AMD EPYC).", "a search for a fragment's poses among spectators with the learned potential PET-MAD (102 atoms): 724 s on 16 vCPUs (Intel Xeon).", "r²SCAN+rVV10 single point on a slab in our DFT code, with a search for lower electronic states, 2 runs (96 to 102 atoms): 313 to 517 s each on 16 vCPUs (Intel Xeon).", "optB88-vdW single point on a slab in our DFT code, with a search for lower electronic states, 2 runs (96 to 102 atoms): 80 to 161 s each on 16 vCPUs (Intel Xeon).", "RPBE single point on a slab in our DFT code, with a search for lower electronic states, 2 runs (96 to 102 atoms): 71 to 163 s each on 16 vCPUs (Intel Xeon).", "rev-vdW-DF2 force constants of an adsorbate by finite differences in our DFT code (102 atoms): 649 s on 16 vCPUs (AMD EPYC)."]}